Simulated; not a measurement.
{"formula": "SrFeN2", "space_group": "P-1", "property": "band gap and magnetic moments under pressure", "method": {"name": "r²SCAN, from cells of slightly less and more volume with the shape and atoms relaxed, at 0 K", "program": "dft", "known_error": "In our tests of r²SCAN on nine mostly stiff crystals without moments, the gap's dE/d ln V was on average 1.0 eV from the measured one and its dE/dP 7 meV per GPa, though a soft crystal's error per GPa can be many times that, and those tests say nothing of a magnet's slopes."}, "notes": ["The remaining notes are on the crystal's structure and ground state.", "r²SCAN can choose the wrong magnetic order, or give one to a crystal that really has none."], "caution": "The crystal's structure or ground state is in some doubt; see the notes after the results.", "structure": {"cell": {"a": 5.58, "b": 6.157, "c": 7.305, "alpha": 91.65, "beta": 90.92, "gamma": 113.63}, "sites": [["Sr", "2i", 0.1738, 0.3403, 0.4412], ["Sr", "2i", 0.3236, 0.6635, 0.9222], ["Fe", "2i", 0.0629, 0.1278, 0.8668], ["Fe", "2i", 0.4394, 0.8879, 0.3557], ["N", "2i", 0.0867, 0.1961, 0.1051], ["N", "2i", 0.096, 0.7209, 0.2527], ["N", "2i", 0.3739, 0.2508, 0.7774], ["N", "2i", 0.4093, 0.7813, 0.5951]], "relaxed_in": "r²SCAN", "starting_structure": "a calculated one, made by putting other elements into a structure from the Materials Project or the Crystallography Open Database and relaxing it with the learned potential PET-OMat"}, "values": {"gap_slope_with_pressure_meV_per_GPa": null, "gap_slope_with_log_volume_eV": null, "least_direct_gap_slope_with_log_volume_eV": null, "log_moment_slope_with_log_volume": null, "hydrostatic_bulk_modulus_GPa": null}, "ground_state": {"method": "r²SCAN", "program": "dft", "energy_above_hull_meV_per_atom": 36, "band_gap_eV": 0.35, "magnetic_order": "antiferromagnetic"}, "notes_on_the_results": {"notes": ["Under pressure the cell's shape doesn't follow smoothly, so the numbers that follow may be far off, and don't count as results. With 1% less and more volume (steps of 0.01 in ln V), and the shape and atoms relaxed, in the same magnetic order, the pressure changes by +0.75 and −0.71 GPa, which is a bulk modulus of 73.2 GPa. Each 1% of volume changes a by 0.59%, b by −0.07% and c by 0.21%, and the angles too. The r²SCAN gap changes by −16 meV when squeezed and by +17 meV when stretched, so dE/d ln V is 1.66 eV and dE/dP is −22.7 meV per GPa. The least direct gap changes by −17 meV when squeezed and by +16 meV when stretched, so its dE/d ln V is 1.64 eV and its dE/dP is −22.5 meV per GPa. The integral of the spin density's size, which is 0.68 μB per atom, changes by −0.21% when squeezed and by +0.21% when stretched, so d ln m/d ln V is 0.21.", "The remaining notes are on the crystal's structure and ground state.", "The crystal's relaxation began in space group Cmce with 16 atoms in the primitive cell, and didn't keep that symmetry.", "Without a U, the gap in r²SCAN of a compound with moments on an open d shell can be several times too narrow."]}, "run_times": {"this_property": ["r²SCAN relaxation in a fixed cell, 11 runs (32 atoms, 96 k-points, spin-polarised): from 61 s (4 steps) to 2.5 min (7 steps) on 16 vCPUs, summing to 17 min.", "r²SCAN single point with band energies, 3 runs (32 atoms, 96 k-points, bands at 82 k-points, spin-polarised): 62 to 83 s each on 16 vCPUs (AMD EPYC), summing to 3.7 min.", "Together these used 5.6 vCPU-hours."]}}